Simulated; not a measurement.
{"title": "Selective deposition: Al(iBu)₃ [triisobutylaluminium] on a layer of the inhibitor aniline on bare W(110)", "layer": {"each_molecule_binds_by": "aniline → C₆H₆N* + ½ H₂", "molecules_in_the_full_cell": 4, "molecules_per_nm2": 2.7, "note": "The layer is taken as given here, whether or not it would form and last at a process's temperature."}, "notation": "A star marks what is bound to the surface, and an inhibitor's group is written as its formula in square brackets.", "series": [{"series": "Selective deposition: Al(iBu)₃ [triisobutylaluminium] on a layer of aniline on each surface", "what_changes": "the surface"}, {"series": "Selective deposition: each precursor on a layer of aniline on bare W(110)", "what_changes": "the precursor"}, {"series": "Selective deposition: Al(iBu)₃ [triisobutylaluminium] on a layer of each inhibitor on bare W(110)", "what_changes": "the inhibitor"}], "method": {"slab": "The slab was cut from the bulk crystal, with 4 atomic layers. The lowest 2 are held at the bulk's places. Its pattern was then repeated in a wider cell. Learned potentials proposed the layer's packing. For this record DFT relaxed all but the 42 held atoms of the slab's 136 (W₈₄C₂₄H₂₄N₄), in a periodic cell of 12.94 by 12.94 Å at 118° (1.48 nm²) that is 30 Å high. Those atoms and that height are the full layer's.", "dft": "Plane-wave PAW DFT, with a cutoff of 510 eV (around which the plane waves fade out), a 2×2 mesh of k-points shifted from Γ by 0.5 and 0.5 of a step, Gaussian smearing of 0.2 eV and a dipole correction. Each gas is one molecule in a box, at the same cutoff. Structures were converged on r²SCAN+rVV10's own forces, to 0.05 eV/Å, or at worst 0.1, unless a doubt says otherwise, by our optimiser, in which a learned potential only chooses the next point. Each energy is then a single point with a search for lower electronic states, magnetic ones included. The values in optB88-vdW and rev-vdW-DF2 are such single points on r²SCAN+rVV10's structures, and not those methods' own minima or saddles.", "search": "The structures were proposed by the potential PET-MAD (PET-MAD-S 1.6, learned from r²SCAN without spin), with D3(BJ) added. For binding, the whole precursor was dropped on the layer from up to 32 starts, and the lowest were briefly annealed with the layer. A reaction's own start counts as bound too, unless the potential's way in to it has a hump that would hinder it. A lower start behind such a hump is noted, or listed as a reaction if it binds by over 1.8 eV. Each search's energies count from the lowest, in DFT, of a few forms of the layer alone, among them any lower one that it had itself made. These reactions were searched, unless a note says otherwise: the sort that is fastest on the clean face and up to two others, at the roomiest places that the layer leaves, and the likeliest of a few sorts of attack on the inhibitor. For each, the precursor was lowered into the layer from up to 32 starts, held with its bonds half made, and annealed. The lowest structures were climbed to saddles, or scanned along those bonds. Where the top was low, the precursor was also drawn back out by stages, to look for a higher point on its way in. DFT then converged the best path's top and its products, but didn't follow the path between them. A saddle has a negative curvature in DFT along the reacting bonds, and may have soft unstable motions besides. Where none was reached, the top is a structure that springs held, without the springs' energy, which can lie above or below the true saddle. Where the way in has a top too, the values are for the one whose free energy at 500 K is estimated to be higher, and each rate takes whichever is higher by its own method and temperature. A second learned potential also annealed some of the best structures, and its structure is used where DFT found that clearly lower. A lower pose or path, or another reaction altogether, may exist.", "states": "All of these are r²SCAN+rVV10's, unless a key names another method. An atom's number is its place in the cell, and a bonded neighbour is any atom within about 1.3 times the sum of the covalent radii, which at a saddle can be a mere contact. Energies count from the surface before the step, with any arriving gas far away. The dipole is the whole cell's, and is positive where its positive end is on top. The room above a site is the mean distance to the inhibitors' nearest heavy atom from points 1.5, 3 and 4.5 Å above it, each counted up to 6 Å. Positions are those of the precursor and the atoms that hold it, with the vacuum along +z.", "rates": "Rates are by transition-state theory, from each named method's energies on r²SCAN+rVV10's structures, with a value for each temperature. The spread is the range of the methods' logarithms. rev-vdW-DF2 and optB88-vdW are close kin, so their agreement shows little. Gases are ideal, with their translation, rigid rotation, symmetry number and spin. Estimated vibrations come from a rule of ours, which turns a gas's rigid motions into soft vibrations and is fitted to calculated ones, so their prefactors are only typical ones. On 919 calculated states, most of them outside that fit, it misses the free energy's thermal part by 12% on average (about 13-fold in a rate at 280 °C), and by far more with bulky ligands, so it's shifted to match a like calculated state where there is one. For a bulky precursor that is bonded or reacting on an insulator's layer, that shift instead comes from fits of ours to how tightly its structure is held, made on about 4,000 calculated states. With each face left out in turn, they miss those states' thermal part by 5% on average (about threefold in a rate at 250 °C). They're less sure in the most crowded states, and at a top that is no saddle. On a conductor's layer the same fits are used, and are less sure, since they were made on insulators. They're corrected there by half of their mean miss on the clean face, for that precursor or else for others. Every site is taken to cover 0.2 nm², to match the calculated one, to ignore its neighbours and to trap each molecule that strikes it while it's empty. Desorption follows from that by detailed balance. “At once” marks a constant over kT/h, about 10¹³ s⁻¹, where this theory fails and no spread is given. A reaction's rate is how fast an unreacted site is converted for good, if that were its only reaction. A product can fall back until its by-product leaves, or until a further step uses it up, which is assumed to take a second. Only the time that a site spends unreacted is counted, so a rate can exceed that step's. An H atom that splits off an arriving molecule on a metal is assumed not to return. The rate includes the wait for a molecule, so it can't exceed the collisions, and methods that all reach that limit may still differ on the barrier. Tunnelling, other conformers and a weakly bound molecule's free gliding are left out, so the spread isn't the whole error. These are single steps on an ideal face, and not rates of growth."}, "known_errors": ["This method's transition states missed our check against measurements: r²SCAN+rVV10 put 18 of 19, mostly of small molecules on silicon and metals, lower against the gas than experiments do, and was off by 0.38 eV on average (76% of their mean size, or 3.7 decades in a rate at 250 °C), and rev-vdW-DF2 by 0.30 eV (59%). A second check judged r²SCAN+rVV10's mean errors by pass marks that we fixed beforehand. Its measurements are mostly of small molecules, and its desorptions mostly of weakly bound ones, near 200 K. The 55 free-energy barriers to desorption from metals were 22% off, mostly too high, which passes, but is no better than guessing one value for all (rev-vdW-DF2 was 30% off, mostly too low, and misses). Without Au and Ag r²SCAN+rVV10's error is 32%, which would miss. The 31 on bare oxides and graphite were 18% off, which passes (rev-vdW-DF2 was 29% off, and misses). The 20 prefactors of desorption were 1.5 decades off, mostly too high, which only just passes, but is no better than guessing one value for all. The 16 free-energy barriers to a first reaction on metals were 26% off, mostly too low, which misses (rev-vdW-DF2 was 26% off, mostly too low, and misses). The 14 free-energy barriers to a layer's decomposition on metals were 51% off, mostly too high, which misses, and is no better than guessing one value for all (rev-vdW-DF2 was 50% off, and misses). The worst was four times too high, in a perfect layer that left its fragments no free site, and 3 more layers gave no value. The 10 chances that a precursor reacts at a collision were 4.2 decades off, too high in 8, which misses, and is no better than guessing one value for all (rev-vdW-DF2 was 4.0 decades off, too high in 8, and misses). About half of those references are our estimates from the dose that saturates a face, whereas the calculation is for its best site. The 12 chances that H₂ or CH₄ reacts at a collision with a metal were 1.6 decades off, too high in 12, which passes (rev-vdW-DF2 was 1.0 decades off, too high in 10, and passes). The 43 full layers' densities were 27% off, which misses. On metals the outcome was right for 42 of 43 molecules that react on heating, and 18 of 27 that leave whole, which misses. Another 5 of its slowest cases hadn't ended. No rate was checked for a precursor of Mo, Ru or Hf, on a native oxide, or for any precursor on a layer.", "The layer is one packing in a small periodic cell, on an ideal slab, and a missing molecule repeats in every cell. A real layer has a range of gaps, and boundaries and dirt, and can spread aside to make room. A co-reactant can also change it, as by hydrolysing a silane's remaining ligands. So these numbers don't say whether a real film grows. No barrier in a layer has been checked against a measurement.", "Forty cases on layers were searched again, from another seed and with twice the effort. In r²SCAN+rVV10, 76 bound states moved by 0.06 eV on average (5% of the binding), and three were lower by 0.2 to 0.9 eV. 126 reactions' tops moved by 0.15 eV (13% of their mean distance from the gas's level): 12 were lower by 0.2 to 1.3 eV, and 14 higher by 0.2 to 1.0. So the fastest rate at 250 °C moved over a hundredfold on 17 of 75 faces. Both searches share their potentials and their rules for sites, and can miss the same path.", "Outside the rates, energies are electronic ones, extrapolated to no smearing, with no zero-point, thermal or entropy terms and no spin–orbit coupling. They hold for this slab and coverage, and the slab's size wasn't varied for this case.", "These are calculated steps on ideal slabs, and no forecast of whether or where a film grows, even where the methods agree. A rule that we built on such steps called 22 of 50 published cases of selective deposition rightly (44%), where always saying “no selectivity” gets 25."], "on_the_full_layer": {"the_layer_alone": {"room_above_the_roomiest_site_Å": 2.6, "work_function_eV": 3.13, "dipole_e_Å": 1.58}, "binding": {"value": {"quantity": "adsorption energy of the whole precursor, which is negative where it binds", "eV": {"r²SCAN+rVV10": -1.46, "optB88-vdW": -1.54, "rev-vdW-DF2": -1.18}, "agreement": "The slab's 3 methods with dispersion agree on the sign, and span 0.36 eV, or 25% of r²SCAN+rVV10's value."}, "held_by": "bonding of its Al to an inhibitor's N", "shortest_distances_Å": {"its Al to an inhibitor's N": 2.07}, "height_of_its_Al_above_the_undisturbed_layer's_highest_heavy_atom_Å": -0.4, "bader_charge_of_the_bound_molecule_e": 0.02}, "reactions": [{"sort": "scission of its Al–iBu bond", "equation": "Al(iBu)₃ → Al(iBu)₂* + iBu*", "outcome": "DFT converged a saddle. On the way in between the inhibitors, the potential found no hump that lay above both its own top of the reaction and a level 1.1 eV under the gas.", "doubts": ["Some of these results are doubtful; see the notes after them."], "values": [{"quantity": "energy of the saddle, from the layer and the gas apart", "eV": {"r²SCAN+rVV10": 1.53, "optB88-vdW": 1.7, "rev-vdW-DF2": 1.82}, "agreement": "The slab's 3 methods with dispersion agree on the sign, and span 0.29 eV, or 19% of r²SCAN+rVV10's value."}, {"quantity": "barrier, from the bound precursor to the saddle", "eV": {"r²SCAN+rVV10": 2.99, "optB88-vdW": 3.24, "rev-vdW-DF2": 3.0}, "agreement": "The slab's 3 methods with dispersion span 0.25 eV, or 8% of r²SCAN+rVV10's value."}, {"quantity": "that top less the same reaction's on the clean face, each from its own reactants apart, in its own cell and at its own best site, which needn't be the same one", "eV": {"r²SCAN+rVV10": 4.56, "optB88-vdW": 4.26, "rev-vdW-DF2": 4.41}, "agreement": "The slab's 3 methods with dispersion agree on the sign, and span 0.30 eV, or 7% of r²SCAN+rVV10's value."}, {"quantity": "reaction energy with all the products on the surface, from the layer and the gas apart", "eV": {"r²SCAN+rVV10": 1.0, "optB88-vdW": 1.4, "rev-vdW-DF2": 1.4}, "agreement": "The slab's 3 methods with dispersion agree on the sign, and span 0.40 eV, or 40% of r²SCAN+rVV10's value."}], "states": [{"state": "the reaction's top", "energy_eV": 1.53, "lengths_Å": {"Al137–C154": 2.96, "Al137–W76": 2.9, "C154–W77": 2.37}, "height_of_its_Al_above_the_undisturbed_layer's_highest_heavy_atom_Å": -2.1, "bonded_neighbours_Å": {"W76": "10 W at 2.68 to 3.22, Al137 2.90", "W77": "N98 2.32, C154 2.37, 9 W at 2.74 to 3.44", "Al137": "H93 1.99, C167 2.03, C141 2.07, C87 2.53, W76 2.90, W81 2.94", "C154": "H162 1.08, H163 1.10, C152 1.58, W77 2.37"}, "bader_charges_e": {"W76": -0.08, "W77": 0.54, "Al137": 1.79, "C154": -0.41}, "work_function_eV": 3.26, "dipole_e_Å": 1.47}, {"state": "the products on the surface", "energy_eV": 1.0, "lengths_Å": {"Al137–C154": 3.16, "Al137–W76": 2.88, "C154–W77": 2.53}, "height_of_its_Al_above_the_undisturbed_layer's_highest_heavy_atom_Å": -2.1, "bonded_neighbours_Å": {"W76": "H163 2.10, 10 W at 2.69 to 3.24, Al137 2.88", "W77": "H162 2.04, N98 2.28, C154 2.53, 10 W at 2.70 to 3.28", "Al137": "C167 2.04, C141 2.06, C87 2.08, W76 2.88, W80 3.10, W81 3.16", "C154": "H162 1.13, H163 1.15, C152 1.62, W73 2.30, W77 2.53"}, "bader_charges_e": {"W76": -0.22, "W77": 0.39, "Al137": 2.14, "C154": -0.44}, "work_function_eV": 3.21, "dipole_e_Å": 1.51}], "notes_on_the_results": {"doubts": ["Its saddle wasn't followed down to the reactants and the products."]}}, {"sort": "scission of one of its C–H bonds", "equation": "Al(iBu)₃ → C₁₂H₂₆Al* + H*, by C–H scission", "outcome": "DFT converged a saddle, which in the learned potential leads from the whole precursor to the products. On the way in between the inhibitors, the potential found no hump that lay above both its own top of the reaction and a level 1.1 eV under the gas.", "values": [{"quantity": "energy of the saddle, from the layer and the gas apart", "eV": {"r²SCAN+rVV10": 0.31, "optB88-vdW": 0.31, "rev-vdW-DF2": 0.51}, "agreement": "The slab's 3 methods with dispersion agree on the sign, and span 0.20 eV, or 65% of r²SCAN+rVV10's value."}, {"quantity": "barrier, from the bound precursor to the saddle", "eV": {"r²SCAN+rVV10": 1.77, "optB88-vdW": 1.85, "rev-vdW-DF2": 1.7}, "agreement": "The slab's 3 methods with dispersion span 0.15 eV, or 8% of r²SCAN+rVV10's value."}, {"quantity": "that top less the same reaction's on the clean face, each from its own reactants apart, in its own cell and at its own best site, which needn't be the same one", "eV": {"r²SCAN+rVV10": 3.0, "optB88-vdW": 2.4, "rev-vdW-DF2": 2.71}, "agreement": "The slab's 3 methods with dispersion agree on the sign, and span 0.60 eV, or 20% of r²SCAN+rVV10's value."}, {"quantity": "reaction energy with all the products on the surface, from the layer and the gas apart", "eV": {"r²SCAN+rVV10": -0.58, "optB88-vdW": -0.49, "rev-vdW-DF2": -0.27}, "agreement": "The slab's 3 methods with dispersion agree on the sign, and span 0.31 eV, or 53% of r²SCAN+rVV10's value."}], "states": [{"state": "the reaction's top", "energy_eV": 0.31, "lengths_Å": {"C138–H142": 1.46, "H142–W73": 2.15, "C138–W76": 2.84}, "height_of_its_Al_above_the_undisturbed_layer's_highest_heavy_atom_Å": 0.9, "bonded_neighbours_Å": {"W73": "H142 2.15, N111 2.44, 10 W at 2.71 to 3.17", "W76": "10 W at 2.64 to 3.17", "C138": "H143 1.09, H144 1.12, C139 1.55, W77 2.49", "H142": "W77 1.83, W73 2.15"}, "bader_charges_e": {"W73": 0.32, "W76": 0.11, "C138": -0.21, "H142": -0.15}, "work_function_eV": 2.94, "dipole_e_Å": 1.73}, {"state": "the products on the surface", "energy_eV": -0.58, "lengths_Å": {"C138–H142": 2.69, "H142–W73": 1.91, "C138–W76": 2.59}, "height_of_its_Al_above_the_undisturbed_layer's_highest_heavy_atom_Å": 0.8, "bonded_neighbours_Å": {"W73": "H142 1.91, N111 2.45, 10 W at 2.67 to 3.16", "W76": "H144 2.02, C138 2.59, 10 W at 2.66 to 3.19", "C138": "H143 1.10, H144 1.15, C139 1.56, W77 2.28, W76 2.59", "H142": "W73 1.91, W77 1.91, W74 2.00"}, "bader_charges_e": {"W73": 0.4, "W76": 0.2, "C138": -0.34, "H142": -0.48}, "work_function_eV": 3.04, "dipole_e_Å": 1.65}]}, {"sort": "an attack at the inhibitor's own N–H", "equation": "[C₆H₅N]H* + Al(iBu)₃ → [C₆H₅N]Al(iBu)₂* + isobutane", "outcome": "DFT converged a saddle, which in the learned potential leads from the whole precursor to the products. On the way in between the inhibitors, the potential found no hump that lay above both its own top of the reaction and a level 1.1 eV under the gas.", "values": [{"quantity": "energy of the saddle, from the layer and the gas apart", "eV": {"r²SCAN+rVV10": -0.32, "optB88-vdW": -0.38, "rev-vdW-DF2": -0.08}, "agreement": "The slab's 3 methods with dispersion agree on the sign, and span 0.30 eV, or 94% of r²SCAN+rVV10's value."}, {"quantity": "barrier, from the bound precursor to the saddle", "eV": {"r²SCAN+rVV10": 1.14, "optB88-vdW": 1.17, "rev-vdW-DF2": 1.1}, "agreement": "The slab's 3 methods with dispersion span 0.07 eV, or 6% of r²SCAN+rVV10's value."}, {"quantity": "reaction energy with all the products on the surface, from the layer and the gas apart", "eV": {"r²SCAN+rVV10": -1.94, "optB88-vdW": -2.11, "rev-vdW-DF2": -1.73}, "agreement": "The slab's 3 methods with dispersion agree on the sign, and span 0.38 eV, or 20% of r²SCAN+rVV10's value."}, {"quantity": "reaction energy with its last product in the gas, from the layer and the gas apart", "eV": {"r²SCAN+rVV10": -1.39, "optB88-vdW": -1.45, "rev-vdW-DF2": -1.25}, "agreement": "The slab's 3 methods with dispersion agree on the sign, and span 0.20 eV, or 14% of r²SCAN+rVV10's value."}], "states": [{"state": "the reaction's top", "energy_eV": -0.32, "lengths_Å": {"H118–C141": 1.44, "Al137–N111": 1.95, "N111–H118": 1.37, "Al137–C141": 2.23}, "height_of_its_Al_above_the_undisturbed_layer's_highest_heavy_atom_Å": -0.6, "bonded_neighbours_Å": {"N111": "C112 1.43, Al137 1.95, W68 2.12", "H118": "Al137 1.77", "Al137": "H118 1.77, N111 1.95, C154 1.99, C167 1.99, C141 2.23", "C141": "H150 1.10, H149 1.10, C139 1.54, Al137 2.23"}, "bader_charges_e": {"N111": -1.47, "H118": 0.29, "Al137": 2.38, "C141": -0.52}, "work_function_eV": 3.39, "dipole_e_Å": 1.35}, {"state": "the products on the surface", "energy_eV": -1.94, "lengths_Å": {"H118–C141": 1.1, "Al137–N111": 1.83, "N111–H118": 3.14, "Al137–C141": 3.71}, "height_of_its_Al_above_the_undisturbed_layer's_highest_heavy_atom_Å": -0.8, "bonded_neighbours_Å": {"N111": "C112 1.43, Al137 1.83, W68 2.04", "H118": "C141 1.10", "Al137": "N111 1.83, C154 1.97, C167 1.98", "C141": "H150 1.09, H149 1.10, H118 1.10, C139 1.52"}, "bader_charges_e": {"N111": -1.57, "H118": -0.05, "Al137": 2.34, "C141": 0.02}, "work_function_eV": 3.22, "dipole_e_Å": 1.5}, {"state": "the surface without what leaves", "energy_eV": -1.39, "lengths_Å": {"Al137–N111": 1.83}, "height_of_its_Al_above_the_undisturbed_layer's_highest_heavy_atom_Å": -0.8, "bonded_neighbours_Å": {"N111": "C112 1.43, Al137 1.83, W68 2.04", "Al137": "N111 1.83, C154 1.97, C167 1.98"}, "bader_charges_e": {"N111": -1.57, "Al137": 2.33}, "work_function_eV": 3.25, "dipole_e_Å": 1.47}], "positions_Å": {"the reaction's top": "W68 5.11 2.14 12.91; N111 5.56 1.77 14.95; C112 6.20 0.51 14.72; H118 6.47 2.43 15.73; Al137 5.17 1.98 16.85; C138 8.93 1.57 17.80; C139 7.96 2.72 18.08; C140 8.73 3.96 18.55; C141 7.11 3.10 16.85; H142 9.54 1.37 18.69; H143 8.40 0.65 17.54; H144 9.60 1.83 16.98; H145 7.31 2.41 18.90; H146 8.05 4.77 18.80; H147 9.41 4.31 17.77; H148 9.33 3.73 19.44; H149 7.83 3.34 16.06; H150 6.61 4.06 17.05; C151 4.65 -0.96 20.02; C152 4.24 0.03 18.93; C153 3.05 -0.51 18.14; C154 5.42 0.39 18.02; H155 5.46 -0.55 20.64; H156 3.82 -1.21 20.68; H157 5.02 -1.89 19.57; H158 3.90 0.95 19.44; H159 3.34 -1.41 17.58; H160 2.22 -0.79 18.79; H161 2.68 0.21 17.41; H162 5.71 -0.50 17.44; H163 6.29 0.60 18.65; C164 2.92 5.41 18.40; C165 4.09 4.46 18.20; C166 4.65 4.04 19.55; C167 3.71 3.23 17.35; H168 3.19 6.28 19.00; H169 2.54 5.78 17.44; H170 2.10 4.89 18.91; H171 4.87 5.03 17.67; H172 5.51 3.37 19.45; H173 4.98 4.90 20.14; H174 3.89 3.51 20.13; H175 2.99 2.64 17.94; H176 3.15 3.56 16.46"}}], "rates": {"celsius": [150, 250, 350], "gas_pressure_Pa": 10, "log10_collisions_with_a_site_per_second": [4.3, 4.2, 4.2], "the_whole_molecule": {"vibrations": "estimated", "entropy_of_adsorption_J_per_mol_K_at_250_C_and_1_bar": -251, "desorption": {"log10_prefactor_per_second_at_250_C": 21.1, "arrhenius_activation_energy_eV_at_250_C": {"r²SCAN+rVV10": 1.42, "rev-vdW-DF2": 1.14, "optB88-vdW": 1.5}, "log10_rate_constant_per_second": {"r²SCAN+rVV10": [4.1, 7.4, 9.6], "rev-vdW-DF2": [7.4, 10.1, 11.8], "optB88-vdW": [3.1, 6.6, 8.9], "spread": [4.3, 3.5, 2.9]}}, "log10_share_of_sites_taken_if_it_did_not_react": {"r²SCAN+rVV10": [-0.2, -3.2, -5.4], "rev-vdW-DF2": [-3.2, -5.9, -7.6], "optB88-vdW": [0.0, -2.4, -4.7], "spread": [3.2, 3.5, 2.9]}}, "reactions": [{"equation": "Al(iBu)₃ → Al(iBu)₂* + iBu*", "note": "By r²SCAN+rVV10 at 150 °C its product mostly falls back, so its rate rests on the assumed further step, and would be higher if that is quicker.", "vibrations": "estimated", "over_its_transition_state_from_the_bound_molecule": {"log10_prefactor_per_second_at_250_C": 10.3, "log10_rate_constant_per_second": {"r²SCAN+rVV10": [-25.4, -18.6, -14.0], "rev-vdW-DF2": [-25.5, -18.7, -14.0], "optB88-vdW": [-28.4, -21.0, -16.0], "spread": [3.0, 2.4, 2.0]}}, "log10_rate_per_site_per_second_if_it_were_the_only_reaction": {"r²SCAN+rVV10": [-32.1, -29.4, -27.8], "rev-vdW-DF2": [-36.5, -33.3, -31.1], "optB88-vdW": [-37.6, -33.3, -31.0], "spread": [5.5, 3.9, 3.3]}}, {"equation": "Al(iBu)₃ → C₁₂H₂₆Al* + H*, by C–H scission", "note": "By r²SCAN+rVV10 at 150 °C its H could return within a second, so its rate holds only if that H is carried off.", "vibrations": "estimated", "over_its_transition_state_from_the_bound_molecule": {"log10_prefactor_per_second_at_250_C": 12.6, "log10_rate_constant_per_second": {"r²SCAN+rVV10": [-6.9, -3.2, -0.6], "rev-vdW-DF2": [-6.1, -2.5, -0.1], "optB88-vdW": [-7.9, -4.0, -1.3], "spread": [1.8, 1.5, 1.2]}}, "log10_rate_per_site_per_second_if_it_were_the_only_reaction": {"r²SCAN+rVV10": [-7.2, -6.4, -6.0], "rev-vdW-DF2": [-9.3, -8.4, -7.7], "optB88-vdW": [-7.9, -6.4, -6.0], "spread": [2.1, 2.0, 1.7]}}, {"equation": "[C₆H₅N]H* + Al(iBu)₃ → [C₆H₅N]Al(iBu)₂* + isobutane, where the inhibitor's group is in square brackets", "vibrations": "estimated", "over_its_transition_state_from_the_bound_molecule": {"log10_prefactor_per_second_at_250_C": 12.5, "arrhenius_activation_energy_eV_at_250_C": {"r²SCAN+rVV10": 1.01, "rev-vdW-DF2": 0.97, "optB88-vdW": 1.04}, "log10_rate_constant_per_second": {"r²SCAN+rVV10": [0.5, 2.8, 4.3], "rev-vdW-DF2": [0.9, 3.1, 4.7], "optB88-vdW": [0.1, 2.5, 4.1], "spread": [0.8, 0.6, 0.6]}}, "log10_reverse_rate_constant_per_second": {"r²SCAN+rVV10": [-6.0, -2.6, -0.2], "rev-vdW-DF2": [-6.3, -2.8, -0.4], "optB88-vdW": [-7.3, -3.7, -1.2], "spread": [1.3, 1.1, 1.0]}, "desorption_of_its_by_product": {"log10_prefactor_per_second_at_250_C": 16.0, "arrhenius_activation_energy_eV_at_250_C": {"r²SCAN+rVV10": 0.46, "rev-vdW-DF2": 0.39, "optB88-vdW": 0.57}, "log10_rate_constant_per_second": {"r²SCAN+rVV10": [10.5, 11.6, 12.3], "rev-vdW-DF2": [11.3, 12.2, 12.8], "optB88-vdW": [9.2, 10.5, 11.4], "spread": [2.1, 1.7, 1.4]}}, "log10_chance_that_a_colliding_molecule_reacts_before_it_leaves": {"r²SCAN+rVV10": [-3.6, -4.6, -5.2], "rev-vdW-DF2": [-6.5, -6.9, -7.2], "optB88-vdW": [-3.0, -4.1, -4.8], "spread": [3.5, 2.8, 2.4]}, "log10_rate_per_site_per_second_if_it_were_the_only_reaction": {"r²SCAN+rVV10": [0.2, -0.4, -1.1], "rev-vdW-DF2": [-2.2, -2.7, -3.0], "optB88-vdW": [0.1, 0.1, -0.6], "spread": [2.4, 2.8, 2.4]}}]}}, "on_the_layer_with_one_molecule_missing": {"the_layer_alone": {"room_above_the_roomiest_site_Å": 4.0, "work_function_eV": 3.25, "dipole_e_Å": 1.47}, "binding": {"value": {"quantity": "adsorption energy of the whole precursor, which is negative where it binds", "eV": {"r²SCAN+rVV10": -1.88, "optB88-vdW": -1.82, "rev-vdW-DF2": -1.56}, "agreement": "The slab's 3 methods with dispersion agree on the sign, and span 0.32 eV, or 17% of r²SCAN+rVV10's value."}, "held_by": "bonding of its Al to the face's W", "shortest_distances_Å": {"its Al to the face's W": 3.02}, "height_of_its_Al_above_the_undisturbed_layer's_highest_heavy_atom_Å": 0.2, "bader_charge_of_the_bound_molecule_e": -0.2}, "reactions": [{"sort": "scission of its Al–iBu bond", "equation": "Al(iBu)₃ → Al(iBu)₂* + iBu*"}], "not_searched": ["No further reaction was searched, since in the learned potential the precursor reacts freely with the face itself."], "rates": {"celsius": [150, 250, 350], "gas_pressure_Pa": 10, "log10_collisions_with_a_site_per_second": [4.3, 4.2, 4.2], "the_whole_molecule": {"vibrations": "estimated", "entropy_of_adsorption_J_per_mol_K_at_250_C_and_1_bar": -219, "desorption": {"log10_prefactor_per_second_at_250_C": 19.4, "arrhenius_activation_energy_eV_at_250_C": {"r²SCAN+rVV10": 1.77, "rev-vdW-DF2": 1.45, "optB88-vdW": 1.7}, "log10_rate_constant_per_second": {"r²SCAN+rVV10": [-1.7, 2.4, 5.1], "rev-vdW-DF2": [2.2, 5.5, 7.7], "optB88-vdW": [-0.9, 3.0, 5.6], "spread": [3.9, 3.1, 2.6]}}, "log10_share_of_sites_taken_if_it_did_not_react": {"r²SCAN+rVV10": [0.0, 0.0, -1.0], "rev-vdW-DF2": [0.0, -1.3, -3.5], "optB88-vdW": [0.0, 0.0, -1.5], "spread": [0.0, 1.3, 2.5]}}, "reactions": [{"equation": "Al(iBu)₃ → Al(iBu)₂* + iBu*"}]}}, "run_times": ["annealing of the layer with the learned potential PET-MAD and D3(BJ), 2 runs (123 to 136 atoms): 211 to 296 s each on 16 vCPUs (AMD EPYC, Intel Xeon).", "search for the precursor's poses on the layer with the learned potential PET-MAD and D3(BJ), 2 runs (163 to 176 atoms): 873 to 1,098 s each on 16 vCPUs (AMD EPYC).", "search for the precursor's reaction in the layer with the learned potential PET-MAD and D3(BJ), 4 runs (163 to 176 atoms): 2,489 to 4,921 s each on 16 vCPUs (AMD EPYC).", "r²SCAN+rVV10 relaxation of a molecule in the DFT code, with the learned potential PET-MAD choosing the steps (40 atoms): 83 s on 16 vCPUs (AMD EPYC).", "r²SCAN+rVV10 single point of a molecule in the DFT code, with a search for lower electronic states (40 atoms): 36 s on 16 vCPUs (AMD EPYC).", "r²SCAN+rVV10 relaxation, with the learned potential PET-MAD choosing the steps, 13 runs (123 to 176 atoms): 40 to 1,217 s each on 16 vCPUs (AMD EPYC, Intel Xeon).", "anneals by molecular dynamics, and relaxations with a learned potential, and not DFT, 9 runs (163 to 176 atoms): 75 to 171 s each on one shared H100.", "r²SCAN+rVV10 single point, with a search for lower electronic states, 13 runs (123 to 176 atoms): 919 to 5,694 s each on 16 vCPUs (AMD EPYC, Intel Xeon).", "r²SCAN+rVV10 search for a saddle in the DFT code, with the learned potential PET-MAD choosing the steps, 5 runs (163 to 176 atoms): 395 to 5,531 s each on 16 vCPUs (AMD EPYC, Intel Xeon).", "r²SCAN+rVV10 relaxation of a molecule in the DFT code, with the learned potential PET-MAD choosing the steps (14 atoms): 59 s on 8 vCPUs (Intel Xeon).", "r²SCAN+rVV10 single point of a molecule in the DFT code, with a search for lower electronic states (14 atoms): 66 s on 8 vCPUs (Intel Xeon).", "rev-vdW-DF2 single point, with a search for lower electronic states, 13 runs (123 to 176 atoms): 456 to 1,902 s each on 16 vCPUs (AMD EPYC, Intel Xeon).", "optB88-vdW single point, with a search for lower electronic states, 13 runs (123 to 176 atoms): 511 to 1,997 s each on 16 vCPUs (AMD EPYC, Intel Xeon).", "rev-vdW-DF2 single point of a molecule in the DFT code, with a search for lower electronic states (40 atoms): 41 s on 16 vCPUs (AMD EPYC).", "optB88-vdW single point of a molecule in the DFT code, with a search for lower electronic states (40 atoms): 54 s on 16 vCPUs (Intel Xeon).", "rev-vdW-DF2 single point of a molecule in the DFT code, with a search for lower electronic states (14 atoms): 30 s on 8 vCPUs (Intel Xeon).", "optB88-vdW single point of a molecule in the DFT code, with a search for lower electronic states (14 atoms): 36 s on 8 vCPUs (Intel Xeon)."]}